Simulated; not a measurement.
{"formula": "C10H10Cl6CoN2", "space_group": "P-1", "property": "band gap", "method": {"name": "HSE06, without phonons or spin–orbit coupling", "program": "dft", "known_error": "In our tests on 44 magnetic insulators of 3d metals, HSE06 missed the measured gap, mostly an edge of absorption, by 0.7 eV on average, and was usually too wide."}, "notes": ["The least direct gap is taken within one spin.", "Excitations within a partly filled d shell can absorb light far below this gap.", "Coordinates of k are in the reciprocal axes of the conventional cell.", "The remaining notes are on the crystal's structure and ground state.", "r²SCAN+rVV10 can choose the wrong magnetic order, or give one to a crystal that really has none."], "caution": "The crystal's structure or ground state is in some doubt; see the notes after the results.", "values": {"band_gap_eV": 3.44, "gap_type": "indirect, but nearly direct", "valence_top_at": "zone-boundary point k = (0, 0.5, 0)", "conduction_bottom_at": "Γ", "least_direct_gap_eV": 3.45, "least_direct_gap_at": "zone-boundary point k = (0, 0.5, 0)"}, "structure": {"cell": {"a": 6.677, "b": 8.076, "c": 14.606, "alpha": 91.11, "beta": 93.08, "gamma": 99.84}, "sites": [["N", "2i", 0.094, 0.1144, 0.392], ["N", "2i", 0.2441, 0.524, 0.861], ["H", "2i", 0.0462, 0.5436, 0.0926], ["H", "2i", 0.1275, 0.6222, 0.4336], ["H", "2i", 0.1441, 0.8641, 0.7008], ["H", "2i", 0.1511, 0.0392, 0.346], ["H", "2i", 0.1926, 0.2651, 0.606], ["H", "2i", 0.214, 0.9838, 0.908], ["H", "2i", 0.252, 0.3998, 0.8488], ["H", "2i", 0.3306, 0.0952, 0.4858], ["H", "2i", 0.4699, 0.4043, 0.1869], ["H", "2i", 0.5189, 0.9047, 0.8406], ["Co", "2i", 0.2863, 0.7434, 0.2406], ["C", "2i", 0.0621, 0.6955, 0.4836], ["C", "2i", 0.0631, 0.7266, 0.9142], ["C", "2i", 0.0763, 0.8278, 0.633], ["C", "2i", 0.0746, 0.5603, 0.8957], ["C", "2i", 0.1159, 0.2428, 0.5386], ["C", "2i", 0.1556, 0.7285, 0.5709], ["C", "2i", 0.1938, 0.1481, 0.4742], ["C", "2i", 0.2228, 0.853, 0.8947], ["C", "2i", 0.393, 0.8086, 0.8569], ["C", "2i", 0.4022, 0.641, 0.8412], ["Cl", "2i", 0.0098, 0.156, 0.7803], ["Cl", "2i", 0.1515, 0.2282, 0.0383], ["Cl", "2i", 0.2208, 0.4792, 0.2922], ["Cl", "2i", 0.366, 0.644, 0.6042], ["Cl", "2i", 0.4362, 0.7367, 0.1065], ["Cl", "2i", 0.467, 0.9164, 0.3495]], "relaxed_in": "r²SCAN+rVV10", "starting_structure": "a measured one from the Crystallography Open Database"}, "ground_state": {"method": "r²SCAN+rVV10", "program": "dft", "energy_above_hull_meV_per_atom": 207, "band_gap_eV": 1.63, "magnetic_order": "ferromagnetic", "kind_of_order_is_decided_in_this_method": false}, "notes_on_the_results": {"notes": ["Both edges belong to the minority spin.", "The remaining notes are on the crystal's structure and ground state.", "The magnetic order is undecided, since the lowest states are too close to rank with confidence."]}, "run_times": {"this_property": ["HSE06 single point with band energies (58 atoms, 12 k-points, bands at 6 k-points, spin-polarised): 87 s on 32 vCPUs (Intel Xeon)."]}}